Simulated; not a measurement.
{"formula": "GeSb2Te4", "space_group": "R3m", "property": "point defect", "of": {"defect": "F on Te's site", "site": ["Te", "3a", 0, 0, 0.4379]}, "method": {"name": "r²SCAN+rVV10 supercell at one k-point, searched from several starting structures in PBEsol, corrected for its size, and set against HSE06's band edges", "program": "VASP 6.6.1, with our DFT code for the band edges and the permittivity, and pydefect 0.10.1 for the correction", "known_error": "Twenty donors' levels were 0.15 eV from measured ones on average, but the seven deeper than 0.1 eV were 0.4 off and the worst 1.4; formation energies were 0.5 eV off for Schottky and Frenkel pairs, nearly all in halides, and a like calculation of neutral oxygen vacancies was 0.8 eV off."}, "notes": ["F₂ is taken as no richer than at 1000 K and 1 bar, and all else is at 0 K.", "The remaining notes are on the crystal's structure and ground state.", "Without spin–orbit coupling, a narrow gap in r²SCAN+rVV10 of a compound of Sb, Te, Hg or Tl can be too wide as well as too narrow.", "With spin–orbit coupling a gap in r²SCAN+rVV10 is usually too narrow, so it needn't be nearer the real one than the gap without."], "caution": "Some of these results are doubtful; see the notes after them.", "values": {"host_band_gap_eV": 0.4, "stable_charges": [1, -1], "further_charges_may_be_stable": true, "transition_levels": [{"charges": "+1/-1", "above_valence_band_eV": 0.06, "below_conduction_band_eV": 0.34}], "formation_energy_with_fermi_level_at_valence_band_top_eV": {"+1": 1.37, "-1": 1.49}, "formation_energy_with_fermi_level_in_mid_gap_eV": 1.28, "growth_for_these_energies": {"favours_the_defect": "most", "chemical_potentials_from_elements_at_0_K_eV": {"F": -3.33, "Te": -0.14}, "in_equilibrium_with": ["the phases into which the crystal would decompose, in its place", "elemental Ge", "solid GeSbTe₃ (structure by analogy)", "solid GeSb₆Te₁₀ (structure by analogy)", "solid Ge₃F₈ from the Materials Project"]}}, "structure": {"cell": {"a": 4.243, "c": 41.948}, "sites": [["Ge", "3a", 0, 0, 0], ["Sb", "3a", 0, 0, 0.1452], ["Sb", "3a", 0, 0, 0.5739], ["Te", "3a", 0, 0, 0.2821], ["Te", "3a", 0, 0, 0.4379], ["Te", "3a", 0, 0, 0.7], ["Te", "3a", 0, 0, 0.8603]], "relaxed_in": "r²SCAN+rVV10", "starting_structure": "a calculated one from the Materials Project"}, "ground_state": {"method": "r²SCAN+rVV10", "program": "our DFT code", "energy_above_hull_meV_per_atom": 15, "magnetic_order": "none"}, "notes_on_the_results": {"notes": ["Charges from +1 to −1 were calculated, in a supercell of 49 atoms whose images lie 11.2 Å apart. There, at one mean-value k-point, away from Γ, VASP relaxed 14 defect structures with PBEsol, and then, with r²SCAN+rVV10, the best at each charge that the defect held. A relaxation stops, often at its first step in the second functional, once it is predicted to gain under 4 meV more in the first or 8 meV in the second, and that gain is counted. One that runs out of steps may have up to 50 meV left. The size correction (after Kumagai and Oba) uses a static permittivity of 34 to 156 by axis, from our DFT code's perturbation theory with r²SCAN. That functional gives this crystal a direct gap of only 0.25 eV, so the permittivity is a rough one, from a coarse k-mesh that avoids the points of high symmetry. Of three sites it is on the one that is lowest at a charge of +1, by 0.00 and 0.18 eV in PBEsol. Its other charges were started only there, and on another site its levels may differ. Of the four sites that Te has, only three were calculated.", "Aligned by the mean electrostatic potential, HSE06's valence-band top lies 0.05 eV below r²SCAN+rVV10's, and its conduction-band bottom 0.07 eV above r²SCAN+rVV10's, whose gap is 0.28 eV with the supercell's settings. Spin–orbit coupling is left out, and may narrow that gap by up to a few tenths of an eV. Unless it is said below, a deep level stays put while those edges move, so its depth changes by that edge's shift.", "The level (+1/−1) takes more than one electron at once, but there the charge 0 lies 0.06 eV higher by a hydrogen-like estimate, so near that a negative U isn't shown.", "At a charge of +1, it has 3 Sb at 2.05 to 3.03 Å, where Te had 3 Sb at 2.99 Å, and lies 1.1 Å off the site. At a charge of −1, it has 2 Sb at 2.01 to 2.97 Å, where Te had 3 Sb at 2.99 Å (of which 1 Sb is now 3.23 Å away), and lies 1.1 Å off the site.", "These energies put the crystal 15 meV per atom above its competing phases of other formulas, which is within the functional's error, so it is taken as level with them, which narrows the chemical potentials' range or fixes them.", "The level (+1/−1) lies so near the valence-band top that the charge +1 may not be stable. Only the nearest neighbours are listed, so longer bonds may be left out.", "The remaining notes are on the crystal's structure and ground state.", "Another structure of this formula, one from Alexandria in space group R-3m, lies 7 meV per atom below the crystal."]}, "run_times": {"this_property": ["Our DFT code, r²SCAN single point, 2 runs (7 atoms): 5 s (49 k-points) and 8 s (196 k-points) on 4 vCPUs (AMD EPYC 9R45).", "Our DFT code, r²SCAN single point with band energies, 4 runs (7 atoms): from 6 s (121 k-points, bands at 3 k-points) to 14 s (121 k-points, bands at 88 k-points) on 4 vCPUs, summing to 39 s.", "Our DFT code, HSE06 single point with band energies, 2 runs (7 atoms, 100 k-points, bands at 3 k-points): 74 to 80 s each on 16 vCPUs (AMD EPYC).", "Our DFT code, r²SCAN DFPT permittivity and Born charges with their ground state (7 atoms, 49 k-points): 4.8 min on 4 vCPUs (Intel Xeon 6975P-C).", "Our DFT code, r²SCAN DFPT Γ-point phonons with their ground state (7 atoms, 49 k-points): 14 min on 4 vCPUs (AMD EPYC 9R45).", "pydefect, finite-size charge corrections, 12 runs: 2 to 5 s each on 4 vCPUs, summing to 37 s.", "Its runs, timed or not, include those on the perfect crystal, and any on an element, but not those behind its hull of competing phases."]}}